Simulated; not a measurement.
{"material": "amorphous Sn₁₅Ge₁₂Se₇₃", "family": "infrared chalcogenide glasses", "design": {"base": "Se", "second": "Ge", "second_percent": 12, "third": "Sn", "third_percent": 15, "fourth": null, "fourth_percent": 0}, "nominal_atomic_percent": {"Ge": 12.0, "Se": 73.0, "Sn": 15.0}, "method": "One cell of this glass, which learned potentials quenched from the melt and DFT then relaxed. One cell's values scatter about the glass's. The melts were cooled under a load, which was chosen to bring six trial glasses near their measured densities. So fast a quench leaves more disorder than a real glass has, and the composition may really crystallise or unmix. VASP then calculated the cells in r²SCAN+rVV10 at one k-point, without spin. A cell counts as relaxed if no force is over 0.15 eV/Å. A learned potential proposes how the ions follow a strain or a field, and directions in which it slides are pinned. That can leave one cell's modulus a fifth too high. The moduli are Voigt's averages, an upper bound. Neighbours are counted within 0.4 Å of the sum of their covalent radii but not across four-membered rings, and their means are over the atoms. The mean bond length averages each kind of bond's median. The formation energy is from the elements' crystals and molecules, whose runs had their own cutoff and k-meshes, with no correction. The electrons' responses are plain r²SCAN's. The spectrum is of independent electrons on a finer mesh, with the empty bands raised by HSE06's shift. Tauc's line is fitted where α is 100,000 to 400,000 per cm. The index is at 1550 nm, from that spectrum alone. The index leaves out the defects' absorption, below the Tauc gap or under 0.25 eV in r²SCAN. A nearly gapless cell's index can be a fifth from the others'.", "check_against_measurements": {"summary": "Against measurements on chalcogenide films and glasses, this method's mean error, and its root-mean-square error in a change, were: density 3% low and 4% (32 cases, and 1 with no value); Young's modulus 14% low and 20% (32 cases); index 7% high and 11% (18 cases); dielectric constant κ 4% high and 24% (8 cases, and 2 with no value); Tauc gap 22% low and 29% (27 cases). Over amorphous materials of all sorts, they were 1% high and 2% for 50 bond lengths, and 1% high and 13% for 53 coordination numbers. Between like materials the Tauc gap did no better than predicting no change. There were too few cases to judge dielectric constant κ. No formation energy or thermal conductivity was compared.", "properties": {"density": {"bar": "met", "least_change_taken_as_resolved": "10%"}, "Young's modulus": {"bar": "missed, with an error in a change of 20%, against a bar of 13% and 44% for predicting no change", "least_change_taken_as_resolved": "22%"}, "refractive index": {"bar": "missed, with an error in a change of 11%, against a bar of 3.5% and 22% for predicting no change", "least_change_taken_as_resolved": "13%"}, "mean bond length": {"bar": "missed, with an error in a change of 2.7% among films, against a bar of 2% and 22% for predicting no change", "least_change_taken_as_resolved": "4%"}, "mean coordination number": {"bar": "missed, with an error in a change of 13% (15% among films), against a bar of 10% and 69% for predicting no change", "least_change_taken_as_resolved": "17%"}}, "failed": {"Tauc gap, between like materials": "an error in a change of 29%, against a bar of 9% and 24% for predicting no change"}}, "atoms_in_the_cell": {"Ge": 12, "Se": 73, "Sn": 15}, "density_g_per_cm3": 4.513, "youngs_modulus_gpa": 15.277, "mean_coordination": 2.58, "mean_bond_length_angstrom": 2.469, "formation_energy_ev_per_atom": -0.175, "static_dielectric_constant": 11.11, "refractive_index": 2.707, "tauc_gap_ev": 1.079, "bulk_modulus_gpa": 13.199, "shear_modulus_gpa": 5.844, "electronic_dielectric_constant": 7.035, "hse06_gap_between_levels_at_gamma_ev": 1.322, "failures": [], "structure_from_the_learned_potential": {"cubic_cell_side_angstrom": 14.564, "positions_angstrom": {"Ge": [[2.67, 2.707, 5.126], [8.357, 13.537, 8.817], [5.989, 7.494, 8.094], [10.123, 2.832, 2.592], [1.902, 2.537, 12.213], [11.854, 5.929, 1.994], [6.333, 9.798, 0.745], [14.358, 9.698, 5.488], [7.613, 4.957, 9.858], [11.966, 10.775, 11.783], [6.11, 13.216, 13.654], [7.973, 0.321, 6.061]], "Se": [[12.828, 11.606, 13.815], [3.153, 3.137, 7.417], [2.844, 9.978, 10.742], [0.86, 1.163, 5.294], [10.004, 9.499, 12.262], [8.462, 8.937, 0.555], [6.175, 8.408, 10.306], [3.669, 3.164, 10.804], [10.882, 4.703, 3.822], [11.771, 11.315, 8.402], [11.715, 12.656, 10.343], [4.109, 11.279, 9.298], [8.445, 12.731, 13.707], [14.285, 4.46, 4.052], [11.099, 2.92, 0.403], [1.065, 0.421, 11.684], [3.261, 0.867, 7.976], [10.699, 5.2, 0.044], [4.472, 1.438, 4.201], [9.432, 4.474, 11.308], [14.126, 11.986, 4.833], [5.53, 5.542, 4.849], [13.561, 9.289, 10.861], [9.293, 14.561, 0.288], [8.616, 9.351, 6.464], [6.8, 3.09, 13.209], [11.9, 7.103, 5.593], [2.022, 11.513, 12.352], [5.208, 14.089, 11.573], [0.077, 1.08, 3.106], [0.489, 4.567, 12.463], [6.212, 6.284, 11.335], [0.387, 8.102, 0.122], [3.604, 12.436, 5.603], [7.791, 3.02, 2.064], [1.701, 14.282, 2.085], [3.837, 6.425, 8.051], [13.3, 6.058, 7.152], [2.302, 2.152, 14.487], [13.879, 2.369, 8.62], [14.107, 5.168, 1.796], [7.269, 6.648, 3.684], [11.756, 5.551, 8.816], [2.491, 10.79, 1.917], [2.619, 5.335, 13.869], [0.518, 8.199, 3.89], [10.626, 11.549, 3.073], [9.046, 0.452, 10.736], [11.444, 8.217, 2.039], [2.032, 4.861, 4.282], [6.265, 10.874, 2.891], [7.203, 13.903, 4.068], [4.715, 4.323, 1.677], [4.752, 7.969, 0.988], [3.623, 8.413, 5.404], [0.983, 9.323, 7.505], [9.91, 13.887, 7.066], [12.005, 9.414, 5.892], [3.125, 7.215, 12.628], [7.955, 6.147, 7.863], [0.685, 5.66, 10.455], [6.018, 9.08, 6.332], [6.57, 2.982, 9.072], [7.954, 11.571, 9.997], [12.771, 2.055, 10.682], [6.382, 14.235, 7.748], [10.012, 8.134, 10.362], [10.574, 3.823, 7.648], [10.966, 0.942, 3.71], [0.217, 12.758, 8.558], [5.247, 10.997, 13.553], [8.165, 2.655, 5.971], [5.34, 14.411, 1.0]], "Sn": [[9.417, 13.695, 2.724], [13.843, 9.676, 1.995], [10.404, 2.581, 9.868], [9.546, 10.022, 8.668], [6.916, 5.94, 1.091], [2.22, 11.552, 7.564], [4.178, 9.309, 3.149], [4.895, 2.271, 0.182], [1.01, 0.506, 9.13], [6.347, 3.201, 4.204], [3.396, 5.741, 10.499], [8.962, 9.404, 3.235], [0.1, 9.957, 13.043], [6.662, 1.576, 11.197], [1.833, 12.381, 3.774]]}}, "structure_relaxed_by_dft": {"cubic_cell_side_angstrom": 14.577, "positions_angstrom": {"Ge": [[2.731, 2.601, 5.206], [8.387, 13.495, 8.832], [5.942, 7.457, 8.073], [10.253, 2.662, 2.675], [1.884, 2.605, 12.241], [11.97, 5.754, 1.967], [6.32, 9.667, 0.736], [14.235, 9.797, 5.41], [7.567, 4.88, 9.874], [12.049, 10.922, 11.757], [6.116, 13.098, 13.686], [8.032, 0.331, 6.073]], "Se": [[12.905, 11.776, 13.806], [3.067, 3.118, 7.508], [2.995, 10.267, 10.723], [0.854, 1.139, 5.202], [10.14, 9.613, 12.323], [8.393, 8.672, 0.502], [6.195, 8.374, 10.292], [3.635, 3.232, 10.826], [11.016, 4.58, 3.848], [11.799, 11.2, 8.378], [11.667, 12.708, 10.22], [3.889, 11.719, 9.136], [8.44, 12.612, 13.856], [14.4, 4.48, 4.131], [11.322, 2.644, 0.524], [1.113, 0.43, 11.811], [3.293, 0.868, 8.197], [10.915, 4.9, 0.02], [4.568, 1.279, 4.434], [9.386, 4.406, 11.341], [13.975, 12.064, 4.684], [5.562, 5.443, 4.939], [13.671, 9.478, 10.811], [9.219, 14.554, 0.312], [8.637, 9.225, 6.509], [6.754, 3.093, 13.227], [11.953, 7.077, 5.606], [2.077, 11.713, 12.362], [5.26, 14.031, 11.607], [0.27, 1.433, 2.966], [0.477, 4.694, 12.481], [6.176, 6.262, 11.351], [0.427, 8.214, 0.058], [3.442, 12.559, 5.463], [7.944, 2.874, 2.094], [1.606, 14.331, 1.912], [3.753, 6.475, 8.048], [13.278, 6.167, 7.316], [2.315, 2.444, 14.544], [14.055, 2.661, 8.923], [14.272, 5.14, 1.839], [7.251, 6.578, 3.737], [11.658, 5.6, 8.892], [2.475, 10.847, 1.846], [2.631, 5.539, 13.778], [0.481, 8.27, 3.893], [10.602, 11.452, 2.644], [9.101, 0.389, 10.794], [11.483, 8.028, 1.795], [2.148, 4.799, 4.395], [6.315, 10.816, 2.832], [7.259, 13.723, 4.186], [4.779, 4.066, 1.917], [4.652, 7.915, 1.059], [3.555, 8.542, 5.431], [0.793, 9.536, 7.473], [9.968, 13.929, 7.126], [11.87, 9.395, 5.839], [3.042, 7.416, 12.506], [7.898, 6.064, 7.88], [0.677, 5.832, 10.521], [6.006, 9.071, 6.358], [6.536, 2.896, 9.112], [7.93, 11.528, 9.99], [12.78, 2.127, 10.842], [6.432, 14.268, 7.777], [10.11, 8.16, 10.47], [10.59, 3.805, 7.687], [11.047, 0.741, 3.811], [14.525, 13.139, 8.205], [5.303, 10.857, 13.503], [8.226, 2.642, 5.923], [5.264, 14.305, 0.98]], "Sn": [[9.406, 13.64, 2.743], [13.759, 9.658, 1.951], [10.433, 2.545, 9.892], [9.55, 9.965, 8.704], [6.797, 5.92, 1.165], [1.977, 11.792, 7.421], [4.119, 9.394, 3.177], [4.912, 2.175, 0.203], [0.985, 0.596, 9.247], [6.349, 3.127, 4.13], [3.426, 5.799, 10.506], [9.09, 9.258, 3.147], [0.162, 10.115, 13.032], [6.733, 1.505, 11.256], [1.683, 12.472, 3.631]]}}, "run_times": ["melt and quench on a learned NEP in LAMMPS, and an anneal on PET-MAD-S 1.6, 6 runs (100 atoms): 1,253 to 1,322 s each on 4 vCPUs (AMD EPYC).", "r²SCAN+rVV10 relaxation in VASP, 6 runs (100 atoms): 561 to 1,603 s each on 16 vCPUs (AMD EPYC, Intel Xeon).", "r²SCAN response to a field in VASP, 4 runs (100 atoms): 1,561 to 3,301 s each on 16 vCPUs (AMD EPYC).", "r²SCAN+rVV10 force constants in VASP, 4 runs (100 atoms): 456 to 831 s each on 16 vCPUs (AMD EPYC).", "r²SCAN+rVV10 elastic constants in VASP, 6 runs (100 atoms): 679 to 1,385 s each on 16 vCPUs (AMD EPYC).", "HSE06 levels in VASP, 4 runs (100 atoms): 167 to 282 s each on 16 vCPUs (AMD EPYC).", "r²SCAN optical spectrum in VASP, 4 runs (100 atoms): 372 to 634 s each on 16 vCPUs (AMD EPYC)."]}